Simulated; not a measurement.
{"formula": "YCu2O4", "space_group": "I4_1/a", "property": "effective masses", "method": {"name": "r²SCAN without spin–orbit coupling or phonons, as the bare bands' conductivity masses, averaged over each edge's carriers at 300 K", "program": "The DFT code and BoltzTraP2 26.3.1", "known_error": "We have no test on magnets or on bands as narrow as its holes', whose masses depend strongly on the functional, and whose real carriers often hop as small polarons."}, "notes": ["A carrier's mass is the harmonic mean over directions.", "The distance to the next band is the least at one k-point, among the states within 0.1 eV of the edge.", "The masses are averaged over magnetic domains.", "The moments are held in their order, which a real crystal may have lost at 300 K. Another order, even of nearly the same energy, can halve or double a heavy mass.", "Coordinates of k are in the reciprocal axes of the conventional cell.", "The remaining notes are on the crystal's structure and ground state.", "r²SCAN can choose the wrong magnetic order, or give one to a crystal that really has none."], "caution": "Some of these results are doubtful; see the notes after them.", "structure": {"origin_choice": 2, "cell": {"a": 5.637, "c": 9.561}, "sites": [["Y", "4a", 0, 0.25, 0.125], ["Cu", "8d", 0, 0, 0.5], ["O", "16f", 0.1465, 0.0405, 0.3232]], "relaxed_in": "r²SCAN", "starting_structure": "a calculated one from the Alexandria database"}, "values": {"electron_mass_mₑ": 1.1, "electron_masses_by_direction_mₑ": {"in the ab plane": 1.3, "along c": 0.94}, "electron_density_of_states_mass_mₑ": 1.6, "effective_density_of_conduction_states_at_300_K_per_cm3": 5e+19, "conduction_bottom_at": "zone-boundary point k = (0, 0, 1)", "distance_to_the_next_conduction_band_of_its_spin_eV": 0.49, "hole_mass_mₑ": 5.3, "hole_masses_by_direction_mₑ": {"in the ab plane": 6.9, "along c": 3.7}, "hole_density_of_states_mass_mₑ": 7.7, "effective_density_of_valence_states_at_300_K_per_cm3": 5.3e+20, "valence_top_at": "near k = (0.09, 0.27, 0.74)", "distance_to_the_next_valence_band_of_its_spin_eV": 0.85}, "ground_state": {"method": "r²SCAN", "program": "dft", "energy_above_hull_meV_per_atom": 0, "magnetic_order": "antiferromagnetic"}, "notes_on_the_results": {"notes": ["The gap of these bands, 0.40 eV, is well under HSE06's, 1.85, but HSE06 can overstate the gaps of such compounds, so either may be the nearer.", "The real crystal may be a metal, without these band edges.", "The remaining notes are on the crystal's structure and ground state.", "In its magnetic order, a distortion strains the crystal by up to 1.8% and shifts atoms by up to 0.05 Å, which is averaged out in the structure that is given.", "Without a U, the gap in r²SCAN of a compound with moments on an open d shell can be several times too narrow."]}, "run_times": {"this_property": ["r²SCAN single point with band energies, 6 runs (14 atoms, 245 k-points, spin-polarised): from 14 s (bands at 1 k-point) to 35 s (bands at 320 k-points) on 16 vCPUs (AMD EPYC), summing to 2.5 min.", "BoltzTraP2, band interpolation and Boltzmann transport (14 atoms, 6 bands, 705 irreducible k-points): 15 s on 4 vCPUs (AMD EPYC).", "Together these used 41 vCPU-minutes."]}}